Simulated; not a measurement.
{"formula": "Mg3(BO3)2", "space_group": "Pnnm", "property": "point defect", "of": {"defect": "Cl on O's site", "site": ["O", "8h", 0.2019, 0.7044, 0.3609]}, "method": {"name": "r²SCAN supercell at one k-point, searched from several starting structures in PBEsol, corrected for its size, and set against HSE06's band edges", "program": "VASP 6.6.1, with our DFT code for the band edges and the permittivity, and pydefect 0.10.1 for the correction"}, "notes": ["Charges from +1 to −1 were calculated, in a supercell of 88 atoms whose images lie 10.0 Å apart. There, at one mean-value k-point, away from Γ, VASP relaxed eleven defect structures with PBEsol, and then, with r²SCAN, the best at each charge that the defect held. A relaxation stops, often at its first step in the second functional, once it is predicted to gain under 4 meV more in the first or 8 meV in the second, and that gain is counted. One that runs out of steps may have up to 50 meV left. The size correction (after Kumagai and Oba) uses a static permittivity of 7.0 to 7.4 by axis. Of two sites it is on the one that is lowest at a charge of +1, by 0.38 eV in PBEsol. Its other charges were started only there, and on another site its levels may differ.", "The remaining notes are on the crystal's structure and ground state.", "The gap in r²SCAN is typically 20 to 30% too narrow, by our tests."], "caution": "Some of these results are doubtful; see the notes after them.", "structure": {"cell": {"a": 4.499, "b": 5.39, "c": 8.411}, "sites": [["Mg", "2a", 0, 0, 0], ["Mg", "4f", 0, 0.5, 0.1867], ["B", "4g", 0.4539, 0.2555, 0], ["O", "4g", 0.2508, 0.6793, 0], ["O", "8h", 0.2019, 0.7044, 0.3609]], "relaxed_in": "r²SCAN", "starting_structure": "a measured one from the Crystallography Open Database"}, "values": {"host_band_gap_eV": 7.27, "stable_charges": [1, -1], "transition_levels": [{"charges": "+1/-1", "above_valence_band_eV": 5.06, "below_conduction_band_eV": 2.2}], "formation_energy_with_fermi_level_at_valence_band_top_eV": {"+1": -1.16, "0": 4.18, "-1": 8.97}, "formation_energy_with_fermi_level_in_mid_gap_eV": 2.47, "growth_for_these_energies": {"favours_the_defect": "most", "chemical_potentials_from_elements_at_0_K_eV": {"Cl": -2.55, "O": -4.55}, "in_equilibrium_with": ["solid MgO from the Materials Project", "solid B₆O from the Materials Project", "solid MgCl₂ from the Materials Project"]}, "capture_of_a_carrier": {"charge_before": -1, "captures": "hole", "zero_phonon_line_eV": 4.78, "relaxation_energy_eV": 1.99, "mean_phonon_energy_meV": 114, "huang_rhys_factor": 17.4, "classical_barrier_to_nonradiative_capture_eV": 0.98, "emission_peak_if_radiative_eV": 2.79, "emission_width_at_300_K_eV": 1.14}}, "ground_state": {"method": "r²SCAN", "program": "our DFT code", "energy_above_hull_meV_per_atom": 0, "magnetic_order": "none"}, "notes_on_the_results": {"notes": ["Aligned by the mean electrostatic potential, HSE06's valence-band top lies 0.90 eV below r²SCAN's, and its conduction-band bottom 0.19 eV above r²SCAN's, whose gap is 6.18 eV with the supercell's settings. Unless it is said below, a deep level stays put while those edges move, so its depth changes by that edge's shift.", "The level (+1/−1) takes more than one electron at once (negative U), and there the charge 0 lies 0.28 eV higher.", "At a charge of +1, it has 1 B at 1.91 Å and 3 Mg at 2.31 to 2.41 Å, where O had 1 B at 1.39 Å and 3 Mg at 2.05 to 2.12 Å. At a charge of −1, it has 3 Mg at 2.25 to 2.33 Å, 1 B at 2.37 Å and 1 O at 2.73 Å, where O had 1 B at 1.39 Å, 3 Mg at 2.05 to 2.12 Å and 1 O at 2.34 Å, and lies 0.3 Å off the site, and one B atom has moved 0.8 Å away from the defect's site.", "At a charge of −1 the defect can capture a hole from the valence-band top, which frees 4.78 eV. The atoms then move, by 1.7 amu^½ Å in mass-weighted distance, and give 1.99 eV to phonons, so the emission peaks at 2.79 eV. Of that relaxation, 0.43 eV is the correction for the cell's size, mostly for the ions' polarisation beyond it. The motion and its forces are only those within the cell. By the forces that set off that motion, the phonons' mean energy is 114 meV, and so the Huang–Rhys factor is 17. That makes the band 1.12 eV wide at half its height in the cold, and 1.14 eV at 300 K. The two states' parabolas cross 0.98 eV up, which is the classical barrier to capture without light. Any error in HSE06's gap passes into these energies. This capture is at the level (0/−1), 4.78 eV above the valence-band top and 2.48 eV below the conduction-band bottom. That isn't among the levels above, since the state at a charge of 0 misses being stable by 0.28 eV where it comes nearest. In that state, with one unpaired electron and 68% of the atoms' spin on two B and one O, it has 1 B at 2.11 Å and 3 Mg at 2.29 to 2.39 Å, where O had 1 B at 1.39 Å and 3 Mg at 2.05 to 2.12 Å, and lies 0.3 Å off the site. Stiff modes rule the phonons' mean energy, so the Huang–Rhys factor is a lower bound. The hole is taken from its band's edge, though by this method it first traps itself in this crystal, by 0.85 eV, which would lower the zero-phonon line by as much. In our tests in GaN, this method's emission peaks were 0.15 to 0.9 eV too low.", "Cl₂ and O₂ are taken as no richer than at 1000 K and 1 bar, and all else is at 0 K. With the Fermi level less than 1.16 eV above the valence-band top its energy is below zero, so it would form until it had pushed the Fermi level back. The supercell's shape and volume were held, and the strain around this Cl reaches its images, so the formation energies may be too high or too low.", "Only the nearest neighbours are listed, so longer bonds may be left out. HSE06 often makes so wide a gap too narrow, by a few tenths of an eV or, in the widest, by over 2 eV, so levels may lie further from one edge or both than is given, and one just inside the true gap may be missed. The edges' error also passes into the formation energies of charged states, and of those with a shallow or localised carrier."], "on_the_method": {"known_error": "Twenty donors' levels were 0.15 eV from measured ones on average, but the seven deeper than 0.1 eV were 0.4 off and the worst 1.4; formation energies were 0.5 eV off for Schottky and Frenkel pairs, nearly all in halides, and a like calculation of neutral oxygen vacancies was 0.8 eV off."}}, "run_times": {"this_property": ["Our DFT code, r²SCAN single point (22 atoms, 48 k-points): 7 s on 4 vCPUs (AMD EPYC).", "Our DFT code, HSE06 single point with band energies (22 atoms, 32 k-points, bands at 1 k-point): 38 s on 16 vCPUs (AMD EPYC).", "Our DFT code, r²SCAN single point with band energies (22 atoms, 108 k-points, bands at 4 k-points): 11 s on 4 vCPUs (AMD EPYC).", "Our DFT code, r²SCAN DFPT Γ-point phonons, permittivity and Born charges with their ground state (22 atoms, 48 k-points, further k-points of its own for the field's response): 25 s on 16 vCPUs (AMD EPYC).", "pydefect, finite-size charge corrections, 11 runs: 2 to 3 s each on 4 vCPUs (AMD EPYC), summing to 29 s.", "Its runs, timed or not, include those on the perfect crystal, and any on an element, but not those behind its hull of competing phases."]}}